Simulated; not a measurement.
{"material": "amorphous Si₉₀Y₁₀ oxynitride with 17% N", "family": "silicate, aluminate and oxynitride glasses", "design": {"Al": 0, "Mg": 0, "Sr": 0, "La": 0, "Y": 10, "Sc": 0, "Ta": 0, "Ti": 0, "nitrogen": 17}, "nominal_atomic_percent": {"Si": 32.17, "Y": 3.58, "O": 53.33, "N": 10.92}, "method": "A learned potential (a NEP fitted to r²SCAN) cooled 16 melts of about 400 atoms from 4171 K at 7 K/ps in LAMMPS. Anions were kept from pairing in the melts, and any percentage of N in the name is of the anions. The densities and neighbours are the potential's, at 300 K, over the 16 that stayed amorphous. The mean coordination counts the anions around a cation, which lie within 2.1 Å of Si and 3 Å of Y, or 0.1 Å more for nitrogen. The neighbours are counted in the same way. The rest are means over small cells, which the potential quenched faster. r²SCAN in the DFT code relaxed the atoms without spin, in a cell whose volume the potential had set, and HSE06 was run on the result. A gap lies between a cell's highest filled and lowest empty levels at Γ, so tail and defect states count. The formation energy is from the elements' crystals and O₂ and N₂ molecules, with no correction. The quench is many orders of magnitude faster than any real melt's, and the glass has no hydrogen or pores, so a deposited film may be denser or lighter. This composition may crystallise, unmix or lose nitrogen when it is really melted.", "check_against_measurements": {"summary": "This method's density was compared with 56 measurements on bulk silicate, aluminate and oxynitride glasses, of which 23 were new after the potential's last refit. It was 4% low on average and 11% low at worst, in the only glass with Ta, and a change between two glasses was off by 3.7% (root mean square). Only one glass had Ti, and every one with nitrogen also had Mg, Sr, Sc, Y or La. The number density is the same quantity over the known mean mass, so it has the same errors. No deposited film was compared, and nor was any gap, formation energy or coordination number.", "properties": {"density": {"bar": "met", "least_change_taken_as_resolved": "8%"}, "number density": {"bar": "met", "least_change_taken_as_resolved": "8%"}}}, "density_g_per_cm3": {"mean": 2.661, "standard_error": 0.009}, "atoms_per_nm3": {"mean": 71.933, "standard_error": 0.234}, "mean_coordination": {"mean": 4.201, "standard_error": 0.009}, "formation_energy_ev_per_atom": {"mean": -2.606, "standard_error": 0.007}, "r2scan_gap_ev": {"mean": 3.783, "standard_error": 0.253}, "hse06_gap_ev": {"mean": 4.732, "standard_error": 0.268}, "each_glass_density_g_per_cm3": [2.662, 2.594, 2.644, 2.666, 2.646, 2.667, 2.671, 2.697, 2.673, 2.675, 2.659, 2.655, 2.602, 2.636, 2.669, 2.761], "neighbours": {"Si": {"O": {"number": 3.085, "distance_angstrom": 1.634}, "N": {"number": 0.918, "distance_angstrom": 1.726}}, "Y": {"O": {"number": 4.974, "distance_angstrom": 2.38}, "N": {"number": 1.009, "distance_angstrom": 2.42}}}, "small_cells": {"asked": 6, "relaxed": 6, "with_hse06": 6, "whose_relaxation_ended_early": 0, "with_crystalline_order": 0}, "run_times": ["a learned potential's quench at 7 K/ps in LAMMPS, 4 melts to a run, 4 runs (400 atoms): 3,364 to 4,184 s each on 4 vCPUs (AMD EPYC).", "a learned potential's quench of 6 small cells in LAMMPS (81 atoms): 260 s on 4 vCPUs (AMD EPYC).", "r²SCAN relaxation, 6 runs (79 to 81 atoms): 20 to 115 s each on 16 vCPUs (AMD EPYC, Intel Xeon).", "r²SCAN single point, 6 runs (79 to 81 atoms): 6 to 20 s each on 16 vCPUs (AMD EPYC, Intel Xeon).", "HSE06 single point, 6 runs (79 to 81 atoms): 10 to 13 s each on 16 vCPUs (AMD EPYC)."]}